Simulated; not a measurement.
{"formula": "KClO4", "space_group": "Pnma", "property": "the electronic and static permittivities, Born charges and optical vibrations at Γ", "method": {"name": "the dielectric response, starting from the crystal as relaxed in PBE", "program": "our DFT code", "run_in": "PBE", "as_run": ["Our DFT code calculated the response to a field and the vibrations at Γ by perturbation theory in PBE, for the relaxed crystal."], "by_quantity": ["birefringence: PBE, of the electrons alone, at long wavelengths; in size", "refractive index: PBE, of the electrons alone, at long wavelengths"], "in_general": "Perturbation theory gives the electronic permittivity and, except in most magnets, the Born charges. Where it can't take the ground state's functional, another stands in. Harmonic vibrations give the ions' part. Against measurements, r²SCAN's electronic permittivity was typically 5% off (HSE06's 2%), at worst 31% high or 66% low, and the top frequency 3%. Across 120 crystals, r²SCAN's static permittivity was typically 4% off below 20, and 21% above. Our DFT code gives the electrons' response and force constants. A repeat uses VASP. Our own scripts take slopes where runs give only forces or Berry phases, impose symmetry and sum rules, find the modes, and apply Gonze and Lee's formulas."}, "notes": ["Our DFT code calculated the response to a field and the vibrations at Γ by perturbation theory in PBE, for the relaxed crystal."], "values": {"electronic_permittivity": 2.16, "static_permittivity": 8.0, "refractive_index": 1.469, "birefringence": 0.004, "lowest_optical_vibration_at_Γ_in_cm⁻¹": 37, "highest_vibration_at_Γ_without_the_longitudinal_shift_in_cm⁻¹": 1141, "highest_vibration_at_Γ_with_the_longitudinal_shift_in_cm⁻¹": 1149}, "structure": {"cell": {"a": 9.095, "b": 5.824, "c": 7.455}, "sites": [["K", "4c", 0.1814, 0.25, 0.1614], ["Cl", "4c", 0.0676, 0.25, 0.6888], ["O", "4c", 0.1869, 0.25, 0.5569], ["O", "4c", 0.4251, 0.25, 0.9002], ["O", "8d", 0.0808, 0.0447, 0.8031]], "relaxed_in": "PBE", "starting_structure": "a measured one from the Crystallography Open Database"}, "notes_on_the_results": {"notes": ["Electronic permittivity ε∞, with the ions held: 2.15 along a, 2.17 along b and 2.16 along c, with a mean of 2.16. Well below the gap and above the vibrations, the mean gives a refractive index of 1.469, and the birefringence is 0.004.", "Born charges in e, as means over directions: K +1.25, Cl +3.10, O1 −1.07 (principal values −1.78, −0.72 and −0.70), O2 −1.04 (principal values −1.83, −0.67 and −0.63), O3 −1.12 (principal values −1.89, −0.75 and −0.71).", "Static permittivity, with the ions free and the cell held: 6.36 along a, 11.1 along b and 6.66 along c, with a mean of 8.02. Of the 5.87 that the ions add to the mean, 2.12 comes from the vibration at 42 cm⁻¹ (kinetic energy 69% O and 28% K), 0.86 from that at 75 cm⁻¹ (55% O and 38% K) and 0.64 from that at 109 cm⁻¹ (54% K and 38% O). The polar vibrations' mean frequency, weighted by what each adds and taken over inverse squares, is 58 cm⁻¹.", "Optical vibrations at Γ, without the longitudinal shift, run from 37 to 1141 cm⁻¹, and number 69. The lowest one's kinetic energy is 56% O and 43% K, and the highest one's 55% O and 45% Cl. With the field that a long polar wave brings, the highest frequency in any direction is 1149 cm⁻¹."]}, "run_times": {"this_calculation": ["Our DFT code, PBE DFPT Γ-point phonons, permittivity and Born charges with their ground state (24 atoms, 24 k-points): 1.8 min on 16 vCPUs (AMD EPYC)."]}}